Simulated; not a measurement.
{"formula": "Y3Rh7As4", "space_group": "C2/m", "property": "optical response and colour of a metal", "method": {"name": "r²SCAN", "program": "dft", "known_error": "In our tests on 21 metals, its reflectance near 633 nm missed the measured one by 4 percentage points in the median, but by 19 to 28 in copper, TiN and AuAl₂, and in an earlier test by 38 in VN."}, "notes": ["The spectrum is that of independent particles, without local fields or spin–orbit coupling. The free electrons' damping isn't calculated, but taken as 0.1 eV. The transitions between bands are smeared by 0.1 eV, and their lifetimes, which would smooth peaks and dips, are left out.", "A reflectance is a flat surface's at normal incidence, and the colour is that of its mirror reflection in daylight. They and ε are means over polarisations. The film is free-standing and has that mean ε, and the sunlight is AM1.5G. The sphere is far smaller than the wavelength, and a value for a range is a mean over photon energy.", "The lowest plasmon is taken as the first energy at which ε₁ rises through zero with an ε₂ under 2, or under 5 if that zero is sharp. The strongest peak of energy loss can lie far higher. Over 8 eV ε₁ often grazes zero, so the plasmon can be many eV wide, and another zero could have counted. Its energy hasn't been tested against measurement."], "structure": {"cell": {"a": 15.236, "b": 4.025, "c": 9.336, "beta": 124.69}, "sites": [["Y", "2a", 0, 0, 0], ["Y", "4i", 0.3319, 0, 0.3372], ["Rh", "2c", 0, 0, 0.5], ["Rh", "4i", 0.1668, 0, 0.4245], ["Rh", "4i", 0.3021, 0, 0.9586], ["Rh", "4i", 0.4914, 0, 0.7208], ["As", "4i", 0.1092, 0, 0.8295], ["As", "4i", 0.3333, 0, 0.7287]], "relaxed_in": "r²SCAN", "starting_structure": "a calculated one from the Alexandria database"}, "values": {"unscreened_plasma_energy_of_free_electrons_eV": 2.62, "least_unscreened_plasma_energy_over_polarisations_eV": 2.18, "polarisation_of_plasmon_and_onset": "in the direction in which the crystal conducts best", "lowest_plasmon_eV": 17.02, "interband_onset_eV": null, "reflectance_percent": {"450 nm": 47, "550 nm": 51, "633 nm": 54, "650 nm": 54}, "permittivity_at_633_nm": {"ε1": 2.4, "ε2": 23}, "interband_ε2": {"0.5 eV": 53, "0.75 eV": 30, "1 eV": 30, "1.25 eV": 28, "1.5 eV": 25, "2 eV": 22, "3 eV": 13, "5 eV": 7.8}, "colour_CIELAB": {"L*": 77, "a*": 1, "b*": 5, "C*": 5}, "sunlight_absorbed_by_an_opaque_piece_percent": 46, "daylight_through_a_10_nm_film_percent": 24, "width_of_hyperbolic_range_eV": 0.0, "absorption_of_a_small_sphere_in_water_um2_per_um3": {"400 to 700 nm": 15, "700 to 1350 nm": 4.8}, "mean_interband_ε2_from_800_to_2500_nm": 31}, "ground_state": {"method": "r²SCAN", "program": "dft", "energy_above_hull_meV_per_atom": 0, "magnetic_order": "none"}, "notes_on_the_results": {"notes": ["The free electrons' plasma energy is 2.62 eV (3.1 at 24° from c, 2.5 along b and 2.2 at 59° from a). The plasmon is given for light polarised in the direction in which the crystal conducts best. That polarisation's ε₁ first rises through zero at 0.99 eV, but with an ε₂ of 30 that is too damped to count as a plasmon. The lowest zero that is sharp, or has little loss, is the plasmon at 17.02 eV.", "For light polarised in the direction in which the crystal conducts best, the ε₂ of the transitions between bands is already over 1 at 0.3 eV, the lowest energy that is looked at, so no onset is given. A clear window, in which it stays under 1 just above the plasmon, is looked for only where the plasmon lies under 5 eV.", "At 633 nm, by axis, ε is −2.2 + 19i at 19° from c, 4.5 + 23i at 53° from a and 4.8 + 25i along b.", "The absorption of a small sphere of it in water has no strong, clear peak between 0.5 and 5 eV, but rises to 54 μm² per μm³ by 5 eV. The sphere's plasmon needs ε₁ near −3.5 and a small ε₂.", "From 1.53 eV to 2.91 eV, ε₁ is negative for one polarisation and positive for another, and that is the widest of several such stretches. But to count as hyperbolic it has to be larger in size than ε₂ in both, and no such range is 0.05 eV wide. Within that stretch it comes nearest at 2.03 eV, where ε is −2.5 + 18i at 18° from c and 3.4 + 24i along b."]}, "run_times": {"this_property": ["r²SCAN single point with independent-particle optics (14 atoms, 288 k-points, 228 bands, k·p interpolation between the k-points): 90 s on 16 vCPUs (AMD EPYC)."]}}